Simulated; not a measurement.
{"formula": "Rb4YAc3Se8", "space_group": "R-3m", "property": "relaxed structure and formation energy", "method": {"name": "r²SCAN+rVV10", "program": "dft", "known_error": "On compounds with a large volume per atom in our tests, it missed measured formation enthalpies by 0.06 eV per atom and volumes by 1.7% on average."}, "notes": ["A learned potential took the relaxation's first steps, and DFT finished it. No distortion of lower symmetry was looked for, except any that an order of spins or orbitals brings, so the crystal may be unstable against one.", "The values with spin–orbit coupling rest on a further run, with no atom moved. All the others leave it out.", "The hull is built from a list of measured and predicted phases of these elements, in the same method. Most of those were relaxed by a learned potential and then loosely by DFT, which in a few left the potential's cell as it was.", "In our tests the cohesive energies of 22 transition metals missed by 0.4 eV per atom on average, and a compound carries its elements' errors in proportion.", "A label such as Rb1 counts that element's sites, in the structure's order.", "The formation energy is relative to bcc Rb, hcp Y (ferromagnetic in r²SCAN+rVV10, unlike the real metal; the moments lower that metal by about 40 meV per Y atom), fcc Ac and trigonal Se.", "Our list of phases has no other structure of this formula, so none was compared.", "Actinium has no stable isotope, so this crystal is radioactive.", "The gap in r²SCAN+rVV10 is typically 20 to 30% too narrow, by our tests.", "With spin–orbit coupling a gap in r²SCAN+rVV10 is usually too narrow, so it needn't be nearer the real one than the gap without."], "caution": "Some of these results are doubtful; see the notes after them.", "structure": {"cell": {"a": 8.975, "c": 23.735}, "sites": [["Rb", "3a", 0, 0, 0], ["Rb", "9e", 0.5, 0, 0], ["Y", "3b", 0, 0, 0.5], ["Ac", "9d", 0.5, 0, 0.5], ["Se", "6c", 0, 0, 0.2381], ["Se", "18h", 0.1581, 0.8419, 0.5683]], "relaxed_in": "r²SCAN+rVV10", "before_relaxation": {"source": "a calculated one from the Alexandria database", "space_group": "R-3m", "cell": {"a": 9.045, "c": 24.138}, "sites": [["Rb", "3a", 0, 0, 0], ["Rb", "9e", 0.5, 0, 0], ["Y", "3b", 0, 0, 0.5], ["Ac", "9d", 0.5, 0, 0.5], ["Se", "6c", 0, 0, 0.2369], ["Se", "18h", 0.1585, 0.8415, 0.5673]]}}, "values": {"formation_energy_eV_per_atom": -2.063, "energy_above_hull_meV_per_atom": 16, "cohesive_energy_eV_per_atom": 4.61, "band_gap_eV": 2.59, "density_g_per_cm3": 5.25, "volume_Å3_per_atom": 34.5, "magnetic_order": "none", "formation_energy_with_spin_orbit_eV_per_atom": -2.062, "band_gap_with_spin_orbit_eV": 2.44, "dimensions_of_bonding": 3, "is_polar": false, "nearest_neighbours_Å": {"Y–Se": 2.94, "Ac–Se": 3.1, "Rb–Se": 3.44}, "neighbours": {"Rb1": "6 Se at 3.59 Å [RbSe₆ octahedron, angles 82 to 98°]", "Rb2": "6 Se at 3.44 Å [RbSe₆ octahedron, angles 76 to 104°]", "Y": "6 Se at 2.94 Å [YSe₆ octahedron]", "Ac": "6 Se (2 at 3.10 and 4 at 3.12 Å) [AcSe₆ octahedron, angles 82 to 98°]", "Se1": "3 Ac at 3.10 Å and 3 Rb at 3.44 Å", "Se2": "1 Y at 2.94 Å, 2 Ac at 3.12 Å and 3 Rb (2 at 3.44 and 1 at 3.59 Å)"}, "lowest_mixture_of_other_formulas": [{"formula": "RbAcSe2", "space_group": "R-3m", "share_of_atoms": 0.75, "formation_energy_eV_per_atom": -2.092, "structure_is_by_analogy": true}, {"formula": "RbYSe2", "space_group": "R-3m", "share_of_atoms": 0.25, "formation_energy_eV_per_atom": -2.043, "structure_is_by_analogy": true}], "energy_above_that_mixture_meV_per_atom": 16}, "notes_on_the_results": {"notes": ["Through its 6 Se, Y shares edges with 6 Ac. Through its 6 Se, Ac shares edges with 2 Y and 4 Ac. That count leaves out Rb.", "No moments survive from a start with parallel spins.", "Whether the band gap is direct is left open, since the calculated cell is nearly 4 copies of a smaller one, whose bands it folds together."]}, "run_times": {"relaxation_and_ground_state": ["The learned potential PET-MAD, first guess at the structure, which DFT may not use (16 atoms): 14 s on 4 vCPUs (AMD EPYC).", "r²SCAN+rVV10 single point, 2 runs (16 atoms, 16 k-points): 56 s and 90 s (spin-polarised) on 4 vCPUs (Intel Xeon).", "r²SCAN+rVV10 single point (16 atoms, 108 k-points): 29 s on 16 vCPUs (Intel Xeon).", "r²SCAN+rVV10 relaxation (16 atoms, 16 k-points, 5 steps): 5.6 min on 4 vCPUs (Intel Xeon).", "r²SCAN+rVV10 single point with band energies (16 atoms, 16 k-points, bands at 28 k-points): 44 s on 16 vCPUs (Intel Xeon).", "r²SCAN+rVV10 single point with band energies (16 atoms, 16 k-points, bands at 3 k-points): 74 s on 4 vCPUs (Intel Xeon).", "r²SCAN+rVV10+SOC single point with band energies, 2 runs (16 atoms, 16 k-points): 2.4 min (bands at 7 k-points) and 11 min (with a search for the band edges over many further k-points) on 16 vCPUs (Intel Xeon).", "Together these used 4.6 vCPU-hours."]}}